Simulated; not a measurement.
{"material": "amorphous Ta₅₇Nb₄₃ oxide", "family": "optical oxide films and glasses", "design": {"base": "Ta", "second": "Nb", "second_percent": 43, "third": null, "third_percent": 0, "fourth": null, "fourth_percent": 0}, "nominal_atomic_percent": {"Nb": 12.29, "O": 71.43, "Ta": 16.29}, "method": "One cell of this glass, which learned potentials quenched from the melt and DFT then relaxed. One cell's values scatter about the glass's. Springs kept the hot anions from pairing. So fast a quench leaves more disorder than a real glass has, and the composition may really crystallise or unmix. VASP then calculated the cells in r²SCAN+rVV10 at one k-point, without spin. A cell counts as relaxed if no force is over 0.15 eV/Å. A learned potential proposes how the ions follow a strain or a field, and directions in which it slides are pinned. That can leave one cell's modulus a fifth too high. The moduli are Voigt's averages, an upper bound. Neighbours are counted within 1.32 times the cation's usual distance to its three nearest anions, and their means are over the cations. The mean bond length averages each kind of bond's median. The formation energy is from the elements' crystals and molecules, whose runs had their own cutoff and k-meshes, with no correction. The electrons' responses are plain r²SCAN's. The spectrum is of independent electrons on a finer mesh, with the empty bands raised by HSE06's shift. Tauc's line is fitted where α is 30,000 to 200,000 per cm, and no gap is given where it ends well below the cells' lowest transitions. The index is at 633 nm, from ε∞ in a finite field, with that spectrum's dispersion.", "check_against_measurements": {"summary": "Against measurements on dense films and bulk glasses of oxides and oxynitrides, this method's mean error, and its root-mean-square error in a change, were: density 1% low and 5% (45 cases); Young's modulus 18% low and 21% (29 cases); index 1% high and 3% (34 cases); dielectric constant κ 3% low and 37% (76 cases); Tauc gap 13% low and 23% (31 cases, and 1 with no value). Over amorphous materials of all sorts, they were 1% high and 2% for 50 bond lengths, and 1% high and 13% for 53 coordination numbers. No formation energy or thermal conductivity was compared.", "properties": {"density": {"bar": "met", "least_change_taken_as_resolved": "12%"}, "Young's modulus": {"bar": "missed, with an error in a change of 21% (23% among films), against a bar of 11% and 64% for predicting no change", "least_change_taken_as_resolved": "26%"}, "refractive index": {"bar": "missed, with an error in a change of 4.1% among films, against a bar of 3.5% and 19% for predicting no change", "least_change_taken_as_resolved": "7%"}, "dielectric constant κ": {"bar": "missed, with an error in a change of 37% (45% among films), against a bar of 15% and 90% for predicting no change", "least_change_taken_as_resolved": "57%"}, "Tauc gap": {"bar": "missed, with an error in a change of 23%, against a bar of 9% and 39% for predicting no change", "least_change_taken_as_resolved": "26%"}, "mean bond length": {"bar": "missed, with an error in a change of 2.7% among films, against a bar of 2% and 22% for predicting no change", "least_change_taken_as_resolved": "4%"}, "mean coordination number": {"bar": "missed, with an error in a change of 13% (15% among films), against a bar of 10% and 69% for predicting no change", "least_change_taken_as_resolved": "17%"}}}, "atoms_in_the_cell": {"Nb": 12, "O": 70, "Ta": 16}, "density_g_per_cm3": 5.561, "youngs_modulus_gpa": 75.051, "mean_coordination": 5.321, "mean_bond_length_angstrom": 1.938, "formation_energy_ev_per_atom": -2.935, "static_dielectric_constant": 18.814, "refractive_index": 2.064, "tauc_gap_ev": 4.388, "bulk_modulus_gpa": 46.405, "shear_modulus_gpa": 30.497, "electronic_dielectric_constant": 4.058, "hse06_gap_between_levels_at_gamma_ev": 4.256, "failures": [], "structure_from_the_learned_potential": {"cubic_cell_side_angstrom": 11.522, "positions_angstrom": {"Nb": [[9.098, 0.592, 3.578], [9.342, 9.642, 1.488], [4.78, 0.44, 10.074], [5.989, 0.353, 2.0], [7.795, 11.21, 6.96], [7.113, 4.114, 10.511], [4.424, 10.269, 4.262], [1.896, 5.306, 9.82], [9.714, 4.543, 1.377], [10.643, 1.916, 6.488], [1.562, 8.697, 4.52], [7.763, 4.04, 4.561]], "O": [[5.683, 6.807, 6.361], [8.224, 2.186, 3.668], [0.644, 8.002, 3.081], [8.197, 11.069, 4.931], [4.402, 4.498, 1.939], [0.399, 1.691, 11.292], [5.112, 10.285, 6.038], [6.482, 5.286, 3.872], [1.206, 7.257, 5.757], [9.954, 6.048, 7.847], [9.747, 1.32, 9.699], [10.624, 6.094, 1.424], [10.483, 0.499, 2.187], [3.632, 1.725, 10.788], [2.886, 3.689, 4.288], [7.603, 9.317, 6.606], [5.479, 1.857, 8.903], [2.841, 4.498, 11.267], [1.529, 11.359, 1.388], [6.5, 3.039, 5.523], [6.255, 0.115, 11.246], [4.448, 8.043, 8.194], [10.47, 1.043, 4.852], [3.245, 8.939, 5.523], [7.874, 3.829, 8.644], [1.18, 3.62, 9.418], [2.096, 10.088, 7.642], [7.973, 5.256, 6.052], [6.381, 0.806, 6.731], [9.106, 10.805, 11.429], [10.215, 3.944, 10.912], [7.652, 11.144, 8.905], [10.904, 8.69, 0.885], [9.556, 3.468, 5.743], [1.771, 5.87, 2.177], [5.41, 3.878, 10.994], [2.172, 8.442, 0.754], [1.079, 6.043, 8.176], [3.583, 5.779, 9.105], [10.949, 3.176, 1.822], [5.411, 8.691, 3.828], [7.741, 7.712, 4.456], [9.596, 9.711, 3.451], [1.025, 2.284, 6.138], [3.131, 0.233, 4.645], [5.212, 4.368, 7.498], [8.086, 8.506, 1.319], [3.607, 10.623, 11.039], [1.142, 1.656, 3.549], [0.957, 6.443, 10.985], [2.801, 9.526, 3.182], [9.017, 1.154, 7.074], [5.692, 0.218, 3.825], [0.648, 10.12, 5.308], [6.497, 5.903, 9.426], [4.642, 10.526, 1.916], [4.048, 6.481, 4.026], [7.685, 2.337, 10.975], [9.901, 10.246, 6.633], [8.897, 4.592, 3.043], [10.551, 3.28, 8.014], [2.326, 2.562, 1.528], [0.03, 0.587, 7.769], [7.852, 11.422, 2.088], [3.791, 2.129, 6.406], [4.557, 10.879, 8.564], [10.172, 7.766, 5.774], [11.459, 8.696, 8.164], [8.013, 4.909, 0.396], [5.276, 1.976, 1.578]], "Ta": [[5.969, 7.001, 4.566], [11.092, 2.689, 9.957], [5.43, 2.497, 7.074], [2.853, 10.129, 1.151], [8.22, 0.54, 10.427], [11.442, 7.125, 7.191], [5.177, 6.139, 8.186], [2.386, 1.946, 4.934], [0.663, 7.297, 1.21], [0.551, 1.572, 1.732], [9.08, 4.481, 7.402], [8.9, 9.018, 5.195], [3.891, 9.578, 7.346], [3.823, 3.134, 0.579], [0.194, 10.373, 7.174], [3.186, 5.139, 3.12]]}}, "structure_relaxed_by_dft": {"cubic_cell_side_angstrom": 11.528, "positions_angstrom": {"Nb": [[9.111, 0.586, 3.572], [9.372, 9.654, 1.471], [4.769, 0.462, 10.094], [5.999, 0.361, 2.011], [7.762, 11.192, 6.956], [7.11, 4.114, 10.504], [4.437, 10.269, 4.259], [1.891, 5.301, 9.815], [9.72, 4.542, 1.368], [10.635, 1.902, 6.51], [1.554, 8.708, 4.534], [7.774, 4.027, 4.558]], "O": [[5.719, 6.815, 6.369], [8.223, 2.181, 3.655], [0.653, 8.023, 3.081], [8.203, 11.066, 4.935], [4.405, 4.496, 1.965], [0.388, 1.667, 11.3], [5.141, 10.303, 6.055], [6.503, 5.289, 3.859], [1.221, 7.274, 5.769], [9.943, 6.053, 7.861], [9.728, 1.329, 9.693], [10.665, 6.074, 1.448], [10.485, 0.485, 2.181], [3.624, 1.764, 10.779], [2.863, 3.691, 4.31], [7.602, 9.3, 6.597], [5.503, 1.877, 8.923], [2.829, 4.514, 11.285], [1.535, 11.357, 1.402], [6.481, 3.066, 5.521], [6.258, 0.138, 11.252], [4.462, 8.068, 8.198], [10.468, 1.047, 4.855], [3.254, 8.974, 5.513], [7.84, 3.811, 8.625], [1.198, 3.599, 9.408], [2.088, 10.09, 7.62], [7.99, 5.267, 6.036], [6.383, 0.837, 6.742], [9.112, 10.808, 11.42], [10.252, 3.929, 10.912], [7.636, 11.143, 8.905], [10.925, 8.684, 0.877], [9.531, 3.444, 5.752], [1.794, 5.898, 2.181], [5.407, 3.881, 11.015], [2.204, 8.44, 0.758], [1.057, 6.026, 8.181], [3.569, 5.801, 9.104], [10.941, 3.159, 1.816], [5.43, 8.704, 3.834], [7.762, 7.726, 4.436], [9.611, 9.744, 3.441], [1.013, 2.255, 6.167], [3.16, 0.247, 4.647], [5.192, 4.392, 7.501], [8.114, 8.513, 1.334], [3.625, 10.668, 11.068], [1.141, 1.642, 3.56], [0.958, 6.456, 10.982], [2.81, 9.534, 3.188], [9.028, 1.094, 7.076], [5.729, 0.216, 3.833], [0.647, 10.144, 5.316], [6.502, 5.911, 9.428], [4.663, 10.528, 1.928], [4.072, 6.481, 4.054], [7.69, 2.35, 10.976], [9.899, 10.221, 6.631], [8.9, 4.584, 3.031], [10.537, 3.278, 8.008], [2.309, 2.571, 1.531], [0.013, 0.572, 7.801], [7.86, 11.43, 2.076], [3.779, 2.13, 6.439], [4.521, 10.923, 8.571], [10.187, 7.756, 5.762], [11.448, 8.689, 8.178], [8.04, 4.92, 0.363], [5.244, 1.968, 1.584]], "Ta": [[5.99, 6.997, 4.567], [11.114, 2.665, 9.947], [5.426, 2.515, 7.089], [2.867, 10.13, 1.171], [8.205, 0.538, 10.429], [11.439, 7.123, 7.191], [5.181, 6.162, 8.193], [2.381, 1.944, 4.958], [0.68, 7.296, 1.2], [0.559, 1.566, 1.739], [9.067, 4.488, 7.405], [8.921, 9.028, 5.184], [3.905, 9.606, 7.345], [3.822, 3.156, 0.587], [0.189, 10.365, 7.188], [3.188, 5.144, 3.147]]}}, "run_times": ["melt and quench on the learned potential PET-MAD-S 1.6 (with VASP's single points, to correct its pressure), 3 runs (98 atoms): 5,675 to 9,633 s each on 4 vCPUs (AMD EPYC).", "r²SCAN+rVV10 relaxation in VASP, 6 runs (98 atoms): 433 to 1,427 s each on 16 vCPUs (AMD EPYC, Intel Xeon).", "r²SCAN response to a field in VASP, 4 runs (98 atoms): 1,511 to 3,569 s each on 16 vCPUs (AMD EPYC, Intel Xeon).", "r²SCAN response to a field in VASP (again, by damped steps, as the Born charges had missed their sum rule), 2 runs (98 atoms): 3,010 to 7,017 s each on 16 vCPUs (AMD EPYC, Intel Xeon).", "r²SCAN+rVV10 force constants in VASP, 4 runs (98 atoms): 522 to 755 s each on 16 vCPUs (AMD EPYC, Intel Xeon).", "r²SCAN+rVV10 elastic constants in VASP, 6 runs (98 atoms): 899 to 1,463 s each on 16 vCPUs (AMD EPYC, Intel Xeon).", "HSE06 levels in VASP, 4 runs (98 atoms): 209 to 426 s each on 16 vCPUs (AMD EPYC, Intel Xeon).", "r²SCAN optical spectrum in VASP, 4 runs (98 atoms): 503 to 1,231 s each on 16 vCPUs (AMD EPYC, Intel Xeon).", "melt and quench on the learned potential PET-MAD-S 1.6, 3 runs (98 atoms): 8,125 to 10,199 s each on 4 vCPUs (AMD EPYC)."]}